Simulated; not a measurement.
{"formula": "Fe2Rh", "space_group": "Cmcm", "property": "plasma frequency and Fermi velocity", "method": {"name": "r²SCAN", "program": "The DFT code and BoltzTraP2 26.3.1", "known_error": "In our tests on 28 metals, its plasma frequencies missed the measured ones by 13% in the median and were mostly too high, most of all in the magnets Fe and FeSn, at 1.7 and 2.6 times the measured."}, "notes": ["BoltzTraP2 interpolated the bands from 1110 irreducible k-points. The sums over the Fermi surface are at 300 K, without spin–orbit coupling. The plasma frequency is Drude's, unscreened. All electrons are taken to have one mean free path λ, which isn't calculated. Correlations that make electrons heavier are left out.", "These are the figures of the magnetic order that is given, and can change much with that order.", "The remaining notes are on the crystal's structure and ground state.", "r²SCAN puts the magnetic metals Cr, Fe and Co too low in energy beside many of their compounds, so one that has been made can seem unstable, most of all where that element is among its competing phases.", "r²SCAN can give a metal moments that are too large, or that the real one lacks, and can choose the wrong order."], "caution": "The crystal's structure or ground state is in some doubt; see the notes after the results.", "values": {"plasma_frequency_eV": 5.63, "rms_fermi_velocity_1e5_m_per_s": 6.43, "resistivity_times_mean_free_path_1e-16_ohm_m2": 12.3, "lowest_plasma_frequency_eV": 5.34, "highest_plasma_frequency_eV": 5.78, "resistivity_times_mean_free_path_along_best_axis_1e-16_ohm_m2": 11.8, "resistivity_times_mean_free_path_along_worst_axis_1e-16_ohm_m2": 12.8, "spin_polarisation_of_current_percent": 69}, "structure": {"cell": {"a": 2.935, "b": 12.592, "c": 4.184}, "sites": [["Fe", "4c", 0, 0.0876, 0.25], ["Fe", "4c", 0, 0.7495, 0.25], ["Rh", "4c", 0, 0.417, 0.25]], "relaxed_in": "r²SCAN", "starting_structure": "a calculated one from the Alexandria database"}, "ground_state": {"method": "r²SCAN", "program": "dft", "energy_above_hull_meV_per_atom": 9, "magnetic_order": "ferromagnetic"}, "notes_on_the_results": {"notes": ["The plasma frequency is 5.78 eV along c, 5.76 along b and 5.34 along a, with a root mean square of 5.63.", "The resistivity times λ is 11.8 × 10⁻¹⁶ Ω m² along b, 12.5 along c and 12.8 along a, with a harmonic mean of 12.3.", "The mean plasma frequency is 5.17 eV for the majority spin and 2.22 eV for the minority spin, which add in squares. In these sums the two spins have 0.11 and 0.26 states per eV and atom, with root-mean-square velocities of 10.7 and 3.04 × 10⁵ m/s. With one relaxation time, the current's spin polarisation is 69%, in favour of the majority spin.", "The remaining notes are on the crystal's structure and ground state.", "Another structure of this formula, one from OQMD in space group I4/mmm, lies 5 meV per atom below the crystal.", "The ground state leaves out spin–orbit coupling, which is strong on Rh, and can change or remove the moments, and with them the order and any gap."]}, "run_times": {"this_property": ["r²SCAN single point with band energies, 6 runs (6 atoms, 1,120 k-points, spin-polarised): from 19 s (bands at 555 k-points) to 26 s (bands at 170 k-points) on 16 vCPUs (Intel Xeon), summing to 2.3 min.", "BoltzTraP2, band interpolation and Boltzmann transport, 3 runs (6 atoms): from 28 s (11 bands, 170 irreducible k-points) to 37 s (13 bands, 1,110 irreducible k-points) on 4 vCPUs (AMD EPYC), summing to 1.7 min.", "Together these used 43 vCPU-minutes."]}}